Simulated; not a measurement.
{"formula": "Ba2LaInO5", "space_group": "Cmc2_1", "property": "piezoelectric response", "method": {"name": "r²SCAN, from the Berry phases and stresses of strained cells, the Born charges and the vibrations at Γ, at 0 K", "program": "dft", "known_error": "In our tests of r²SCAN on three crystals like wurtzite, d₃₃ was 2 to 20% from the measured one, and a soft crystal's coefficients, or those whose electrons' and atoms' parts largely cancel, can be much further off."}, "notes": ["The coefficients are the independent ones of one domain, in Voigt's notation, with x along a and y in the plane of a and b. e is for a held strain, and d for a free crystal. Both change sign in the inverted crystal.", "The remaining notes are on the crystal's structure and ground state.", "The gap in r²SCAN is typically 20 to 30% too narrow, by our tests."], "values": {"largest_longitudinal_e_C_per_m2": 0.17, "largest_longitudinal_d_pC_per_N": 1.8, "largest_shear_d_pC_per_N": 5.5, "size_of_hydrostatic_d_pC_per_N": 1.5, "largest_longitudinal_g_mV_m_per_N": 9.9, "largest_thickness_coupling_k2_percent": 0.2, "largest_shear_thickness_coupling_k2_percent": 0.4, "largest_clamped_film_e31f_C_per_m2": 0.23, "largest_harvesting_figure_GPa": 0.3, "e_C_per_m2": {"e15": 0.15, "e24": -0.12, "e31": 0.0, "e32": 0.3, "e33": 0.16}, "d_pC_per_N": {"d15": 5.5, "d24": -2.9, "d31": -1.1, "d32": 2.2, "d33": 0.5}, "elastic_constants_GPa": {"C11": 169, "C12": 77.6, "C13": 45.0, "C22": 163, "C23": 76.4, "C33": 85.2, "C44": 42.8, "C55": 28.4, "C66": 43.5}}, "structure": {"cell": {"a": 3.704, "b": 14.863, "c": 11.48}, "sites": [["Ba", "4a", 0, 0.1029, 0], ["Ba", "4a", 0, 0.1366, 0.3992], ["La", "4a", 0, 0.2174, 0.6815], ["In", "4a", 0, 0.4775, 0.2341], ["O", "4a", 0, 0.0491, 0.6519], ["O", "4a", 0, 0.2786, 0.043], ["O", "4a", 0, 0.3267, 0.3053], ["O", "4a", 0, 0.3774, 0.6946], ["O", "4a", 0, 0.4903, 0.91]], "relaxed_in": "r²SCAN", "starting_structure": "a calculated one from the Alexandria database"}, "ground_state": {"method": "r²SCAN", "program": "dft", "energy_above_hull_meV_per_atom": 53, "magnetic_order": "none"}, "notes_on_the_results": {"notes": ["The longitudinal e is largest in size along (x, y, z) = (0.57, 0.00, 0.82), at +0.17 C/m². Of that, +0.08 comes from the electrons with the atoms held, and +0.09 from the atoms' shifts, to which the vibration at 146 cm⁻¹ (58% Ba, 24% La and 17% O, by kinetic energy) gives +0.18.", "A plate's most nearly longitudinal thickness vibration has a coupling k² of up to 0.2%, with the plate's normal along (x, y, z) = (0.21, 0.00, 0.98). Along it, the static permittivity with the cell held is 18.6, and the stiffness against stretching is 87 GPa. A shear thickness vibration's k² is up to 0.4%, with the normal along a. Its motion is along (x, y, z) = (0.00, 0.00, 1.00), with an e of 0.15 C/m² in size and a stiffness at zero field of 28.4 GPa. The static permittivity along that normal is 21.3.", "In a film that its substrate holds in the plane, the transverse coefficient e₃₁,f, which is the charge on its faces for a stretch in the plane, is up to 0.23 C/m² in size, with the film's normal along (x, y, z) = (0.00, 0.56, 0.83). With that normal, e₃₁,f is +0.23 C/m² for a stretch along (x, y, z) = (0.00, 0.83, −0.56), against −0.05 for one across that. Of the +0.23, +0.04 comes from the electrons with the atoms held, and +0.19 from the atoms' shifts, to which the vibration at 51 cm⁻¹ (59% Ba, 19% La and 14% In, by kinetic energy) gives +0.12. The harvesting figure e₃₁,f²/ε is up to 0.30 GPa, with the normal along (x, y, z) = (0.00, 0.55, 0.84), where the film's relative permittivity is 19.2.", "In size, the largest longitudinal d is 1.8 pC/N, along (x, y, z) = (0.79, 0.00, 0.61). The largest voltage coefficient g of a plate with electrodes on its faces, which is d over the free crystal's permittivity, both along its normal, is 9.9 mV m/N, along (x, y, z) = (0.77, 0.00, 0.64). The largest shear coefficient of any cut is 5.5 pC/N in size, with the field along a, and the shear in a plane that contains the field. The hydrostatic coefficient, which is the polarisation that an equal pressure on all sides gives, is 1.5 pC/N in size. For a field along the polar axis, in whichever sense gives the larger result, the least of the three principal strain coefficients is −1.1 pC/N."]}, "run_times": {"this_property": ["r²SCAN DFPT Γ-point phonons, permittivity and Born charges with their ground state (18 atoms, 48 k-points, further k-points of its own for the field's response): 40 s on 16 vCPUs (AMD EPYC).", "r²SCAN single point with Berry-phase polarisation (18 atoms, 147 k-points): 22 s on 4 vCPUs (AMD EPYC).", "r²SCAN single point with Berry-phase polarisation, 6 runs (18 atoms, 147 k-points): 10 to 14 s each on 16 vCPUs (AMD EPYC), summing to 73 s.", "Together these used 32 vCPU-minutes."]}}